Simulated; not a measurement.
{"formula": "In2PaCl6", "space_group": "P2_1/c", "property": "refractive index and optical absorption", "method": {"name": "r²SCAN+rVV10 by independent particles, moved to HSE06's gap, without excitons, local fields, phonons or spin–orbit coupling", "program": "dft", "known_error": "We have no test on magnets, and in our tests on 54 other crystals with direct gaps over 1.2 eV, it missed the refractive index measured below the gap by 3% on average."}, "notes": ["Spin–orbit coupling, which is left out, splits a partly filled f shell, and may change the gap and this spectrum markedly.", "The onsets share the error of HSE06's gap. We have no test on such magnets, and in our tests on four magnetic dioxides of actinides HSE06 missed the measured gap by 0.3 eV on average.", "Coordinates of k are in the reciprocal axes of the conventional cell.", "The remaining notes are on the crystal's structure and ground state.", "Few compounds of Pa have been made, so a missing competing phase is likelier than usual.", "A partly filled 5f shell has several states in r²SCAN, and a calculation can end in one that is up to 0.1 eV per atom above the lowest, with another gap and another ranking of the magnetic orders.", "r²SCAN puts the filled 5f levels of protactinium too high and the empty ones too low, so the real gap may be much wider than r²SCAN's, as it was by 1.5 to 2 eV in our tests of three dioxides.", "With spin–orbit coupling a gap in r²SCAN+rVV10 is usually too narrow, so it needn't be nearer the real one than the gap without.", "r²SCAN+rVV10 can choose the wrong magnetic order, or give one to a crystal that really has none."], "caution": "Some of these results are doubtful; see the notes after them.", "structure": {"cell": {"a": 7.211, "b": 7.42, "c": 12.387, "beta": 124.68}, "sites": [["In", "4e", 0.2716, 0.0683, 0.7593], ["Pa", "2a", 0, 0, 0], ["Cl", "4e", 0.1734, 0.0103, 0.254], ["Cl", "4e", 0.2367, 0.7062, 0.039], ["Cl", "4e", 0.3375, 0.1972, 0.0359]], "relaxed_in": "r²SCAN+rVV10", "starting_structure": "a calculated one from the Alexandria database"}, "values": {"refractive_index_at_long_wavelengths": 1.89, "electronic_permittivity": 3.55, "refractive_index_at_589_nm": 1.93, "refractive_index_at_589_nm_by_polarisation": {"along b": 1.92, "at 8° from c": 1.93, "nearly perpendicular to the bc plane": 1.93}, "birefringence_at_long_wavelengths": 0.01, "birefringence_at_589_nm": 0.011, "abbe_number": 29, "onset_of_direct_absorption_at_1_per_μm_eV": 3.89, "onset_above_band_gap_eV": 0.63, "onset_of_direct_absorption_at_10_per_μm_eV": 5.75, "direct_absorption_at_589_nm_per_μm": 0, "efficiency_of_an_ideal_solar_cell_0.5_μm_thick_by_direct_absorption_percent": 0.4}, "ground_state": {"method": "r²SCAN+rVV10", "program": "dft", "energy_above_hull_meV_per_atom": 4, "magnetic_order": "antiferromagnetic", "kind_of_order_is_decided_in_this_method": false}, "notes_on_the_results": {"notes": ["Every transition is moved up by 1.94 eV, which makes the least direct gap 3.29 eV, as in HSE06. The band gap in HSE06 is 3.26 eV, and without phonons nothing is absorbed between the two.", "The transition across r²SCAN+rVV10's least direct gap, at the zone-boundary point k = (0.5, 0, 0), is forbidden or nearly so: its Kane energy 2|p|²/m is under 0.01 eV. The first transition at that point whose mean Kane energy is 1 eV or more lies 2.66 eV higher.", "Direct absorption that is under 1 per μm, but can still matter in a thick piece, begins at the least direct gap of 3.29 eV.", "Some polarisation reaches 1 per μm at 3.32 eV, and each has done so by 3.89 eV. But they don't all reach it at once until 4.13 eV.", "Up to 10 eV, the mean ε₂, smoothed by 0.1 eV, has peaks of 0.31 at 4.6 eV, 3.3 at 6.2 eV and 6.9 at 8.3 eV.", "The shift exceeds the gap that it corrects, so the strength of the absorption near the edge is uncertain. Where that absorption is strong, the index is uncertain too, even at long wavelengths. In a magnet one shift for all transitions is crude, and those within an ion's own shell, which colour many such crystals, are missing. With Pa, spin–orbit coupling could lower the edge by anything from almost nothing to about 1.2 eV, and no value from this spectrum is corrected for that. If p, d or f levels of Pa form a band edge, spin–orbit coupling mixes them, which can brighten a weak or forbidden transition, though not one that parity forbids, and can shrink the spread between polarisations. r²SCAN+rVV10 misplaces the f levels of Pa, so the transitions from or to them are unreliable.", "The remaining notes are on the crystal's structure and ground state.", "The crystal's relaxation moved far from the starting structure.", "The ground state's moments on protactinium are the spins alone, without the orbital moments that spin–orbit coupling brings. The real moments on protactinium, and their order, may be quite different, or they may vanish.", "The magnetic order is undecided, since the lowest states are too close to rank with confidence. The spins lie 7.2 Å or more apart and hardly couple, so they would be paramagnetic at all but the lowest temperatures.", "The gap depends on the order: in r²SCAN+rVV10 and on the same k-points, another state, with a net moment of 1.0 μB per formula unit, has a gap that is 0.07 eV narrower."]}, "run_times": {"this_property": ["HSE06 single point with band energies (18 atoms, 18 k-points, bands at 8 k-points, spin-polarised): 19 min on 16 vCPUs (Intel Xeon).", "HSE06 single point with band energies (18 atoms, 18 k-points, bands at 8 k-points, spin-polarised): 9.4 min on 32 vCPUs (Intel Xeon).", "PBEsol+U single point, 2 runs (18 atoms, 4 k-points, spin-polarised): 17 to 27 s each on 4 vCPUs (Intel Xeon).", "PBEsol+U search for the lowest filling of the orbitals (18 atoms, 4 k-points, spin-polarised, light settings): 21 s on 4 vCPUs (Intel Xeon).", "r²SCAN+rVV10 single point with independent-particle optics, 2 runs (18 atoms, 72 k-points, spin-polarised): 2.9 min (1 k-point for the optics, 53 empty bands) and 34 min (120 empty bands, k·p interpolation between the k-points) on 16 vCPUs (Intel Xeon).", "Together these used 20 vCPU-hours."]}}